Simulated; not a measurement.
{"material": "amorphous Bi₅₉La₄₁ oxide", "family": "optical oxide films and glasses", "design": {"base": "Bi", "second": "La", "second_percent": 41, "third": null, "third_percent": 0, "fourth": null, "fourth_percent": 0}, "nominal_atomic_percent": {"Bi": 23.6, "La": 16.4, "O": 60.0}, "method": "The learned potential PET-MAD-S 1.6 cooled 6 melts of about 100 atoms (starting temperature 3700 to 4500 K) at 82 to 98 K/ps, with its pressure corrected to DFT's, to 45% of their starting temperature, and then to 300 K in a few ps. r²SCAN+rVV10 then relaxed each glass's atoms and volume at 0 K. Springs kept the hot anions from pairing. So fast a quench leaves more disorder than a real glass has, and the composition may really crystallise or unmix. VASP then calculated the cells in r²SCAN+rVV10 at one k-point, without spin. A cell counts as relaxed if no force is over 0.15 eV/Å. A learned potential proposes how the ions follow a strain or a field, and directions in which it slides are pinned. That can leave one cell's modulus a fifth too high. The moduli are Voigt's averages, an upper bound. Neighbours are counted within 1.32 times the cation's usual distance to its three nearest anions, and their means are over the cations. The mean bond length averages each kind of bond's median. The formation energy is from the elements' crystals and molecules, whose runs had their own cutoff and k-meshes, with no correction. ε∞ and the Born charges are plain r²SCAN's. ε∞ and the Born charges are from our DFT code, by perturbation theory on a 3×3×3 mesh, and the ions' part of κ from its r²SCAN+rVV10 forces at one k-point. For the charges and the ions' part, our DFT code first relaxed each cell's atoms and volume again, in r²SCAN+rVV10. ε∞, the other values and any relaxed structure shown are of the cells as VASP had relaxed them. The spectrum is VASP's r²SCAN+U, with a U of 3 eV on La's 4f shell, in Dudarev's form. It is of independent electrons on a 2×2×2 mesh, with the empty bands raised by HSE06's shift from r²SCAN+U's levels. Tauc's line is fitted where α is 30,000 to 200,000 per cm, and no gap is given where it ends well below the cells' lowest transitions. The index is at 633 nm, from our DFT code's ε∞, with that spectrum's dispersion.", "check_against_measurements": {"summary": "Against measurements on dense films and bulk glasses of oxides and oxynitrides, this method's mean error, and its root-mean-square error in a change, were: density 1% low and 5% (45 cases); Young's modulus 18% low and 21% (29 cases); index 1% high and 3% (34 cases); dielectric constant κ 3% low and 37% (76 cases); Tauc gap 13% low and 23% (31 cases, and 1 with no value). Over amorphous materials of all sorts, they were 1% high and 2% for 50 bond lengths, and 1% high and 13% for 53 coordination numbers. No formation energy or thermal conductivity was compared. Those cases had ε∞, the Born charges and the forces from VASP, so the index and κ with our DFT code's haven't been compared with measurements. Those cases had no U on La, so the Tauc gap and the index with it haven't been compared with measurements.", "properties": {"density": {"bar": "met", "least_change_taken_as_resolved": "12%"}, "Young's modulus": {"bar": "missed, with an error in a change of 21% (23% among films), against a bar of 11% and 64% for predicting no change", "least_change_taken_as_resolved": "26%"}, "refractive index": {"bar": "missed, with an error in a change of 4.1% among films, against a bar of 3.5% and 19% for predicting no change", "least_change_taken_as_resolved": "7%"}, "dielectric constant κ": {"bar": "missed, with an error in a change of 37% (45% among films), against a bar of 15% and 90% for predicting no change", "least_change_taken_as_resolved": "57%"}, "Tauc gap": {"bar": "missed, with an error in a change of 23%, against a bar of 9% and 39% for predicting no change", "least_change_taken_as_resolved": "26%"}, "mean bond length": {"bar": "missed, with an error in a change of 2.7% among films, against a bar of 2% and 22% for predicting no change", "least_change_taken_as_resolved": "4%"}, "mean coordination number": {"bar": "missed, with an error in a change of 13% (15% among films), against a bar of 10% and 69% for predicting no change", "least_change_taken_as_resolved": "17%"}}}, "known_limit": "In the comparison with measurements, five of nine films with much La or Zr had a calculated κ of 1.6 to 1.8 times the measured one, though two of LaLuO₃ had a third too little. So a rise in κ that comes from adding either may not be real.", "density_g_per_cm3": {"mean": 7.358, "standard_error": 0.101, "cells": 5}, "youngs_modulus_gpa": {"mean": 50.966, "standard_error": 3.003, "cells": 5}, "refractive_index": {"mean": 2.247, "standard_error": 0.031, "cells": 3}, "static_dielectric_constant": {"mean": 23.707, "standard_error": 1.728, "cells": 3}, "tauc_gap_ev": {"mean": 3.15, "standard_error": 0.051, "cells": 3}, "mean_coordination": {"mean": 5.465, "standard_error": 0.026, "cells": 5}, "mean_bond_length_angstrom": {"mean": 2.35, "standard_error": 0.004, "cells": 5}, "formation_energy_ev_per_atom": {"mean": -2.269, "standard_error": 0.017, "cells": 5}, "reuss_lower_bound_on_youngs_modulus_gpa": 46.218, "neighbours": {"Bi": {"O": {"number": 4.475, "median_distance_angstrom": 2.219}}, "La": {"O": {"number": 6.89, "median_distance_angstrom": 2.473}}, "O": {"Bi": {"number": 1.76, "median_distance_angstrom": 2.219}, "La": {"number": 1.883, "median_distance_angstrom": 2.473}}}, "spectrum": {"note": "Near and below the gap it includes the defect states that so fast a quench leaves.", "photon_energy_ev": [2.1, 2.6, 3.1, 3.6, 4.1, 4.6, 5.1, 5.6, 6.1], "epsilon_2": [0.0, 0.0, 0.017, 0.383, 1.323, 2.513, 3.644, 4.794, 5.331]}, "notes_on_the_results": {"remarks": ["Cell 1 gave no relaxation. The relaxation stalled.", "HSE06's highest filled and lowest empty levels at Γ, which may be a defect's, lie 3.24, 3.39, 2.93 eV apart in the cells. It puts the six levels on each side of the gap 0.72 eV further apart, on average, than r²SCAN+U does.", "Tauc's line is fitted to the cells' mean r²SCAN+U spectrum of independent electrons, raised by that much, where α is 30,000 to 200,000 cm⁻¹. α first reaches 10,000 cm⁻¹ at 3.40 eV and 100,000 cm⁻¹ at 4.10 eV.", "The cells' own indices are 2.302, 2.196, 2.241, and those cells' mean density is 7.318 g/cm³."]}, "run_times": ["r²SCAN response to a field in our DFT code, 6 runs (100 atoms): 41 to 56 s each on one H100.", "r²SCAN+rVV10 relaxation in our DFT code, 3 runs (100 atoms): 70 to 237 s each on 8 vCPUs (AMD EPYC).", "r²SCAN+rVV10 force constants in our DFT code, along moves proposed by the learned potential PET-MAD-S 1.6, 3 runs (100 atoms): 188 to 501 s each on 8 vCPUs (AMD EPYC, Intel Xeon)."]}